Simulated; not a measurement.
{"material": "amorphous SiO₂/largely crystalline HfO₂ with an oxide layer of 50% Ba and 50% Bi", "family": "dipole layers between amorphous silica and largely crystalline hafnia", "design": {"dopant": "Ba", "codopant": "Bi", "share": 50}, "added_cations_1e14_per_cm2": {"Ba": 3.63, "Bi": 3.63}, "method": "Learned potentials made this structure. NEP89 quenched the two films, and PET-MAD relaxed them, and then, with every mass set to 25 u, melted the middle of the stack at 5000 K, held it at 3200 K for 4.5 ps, cooled it to 1400 K in 9 ps and then to 100 K, and relaxed it. r²SCAN at 500 eV (PAW, Γ point, dipole correction) then relaxed it for up to 12 steps, towards 0.12 eV/Å. Atoms tagged 0 stayed where the potentials put them, and those tagged 2 moved as one body. The undoped stacks' and crystalline oxides' values were calculated beforehand in the DFT code, with the same PAW files. A threshold shift is the vacuum step of a blank, which is the same stack with a layer of HfO₂, less this stack's.", "check_against_measurements": "This method missed its check: for six elements, differences between mean shifts were 0.32 V off, where 0.25 was allowed and predicting no change gives 0.44. That supports a large change's direction, and not its size. The other quantities are unchecked. No measured shift was compared for Ba. No measured shift was compared for Bi.", "limits": "There is no silicon channel, gate metal or fixed charge, and the layer was put at the interface by hand. The potentials have no explicit long-range electrostatics. PET-MAD's energies favour large dipoles more than r²SCAN's do, so it probably exaggerates differences between layers. The slab's free faces can set its gap. The melt's height is fixed by an assumed volume for each oxide, which the added thickness mostly repeats.", "note": "This is one small glass. Its step scatters from glass to glass by 0.6 to 1.2 V, depending on the layer, so only the mean of many is a prediction. A state's shares are as the DFT code divides it among the atoms, and another division would give other shares.", "zero_of_the_shifts": "The blank only adds HfO₂ to HfO₂, which should shift nothing, yet its vacuum step lies 0.26 ± 0.05 V from that of the stack with no layer, for an unknown cause. So the zero of these shifts is unsure by about that much, and those from the blank were mostly more negative than the measured ones.", "threshold_shift_of_all_cells_V": {"mean": -1.156, "standard_error": 0.077, "cells": 127, "mean_from_the_stack_with_no_layer": -0.893}, "r2SCAN": {"vacuum_step_hafnia_less_silica_eV": 0.445, "slab_gap_eV": 3.079, "highest_filled_state_shares": {"O": 0.81, "Si": 0.0, "Hf": 0.05, "Bi": 0.13, "Ba": 0.0}, "lowest_empty_state_shares": {"O": 0.44, "Si": 0.01, "Hf": 0.03, "Bi": 0.4, "Ba": 0.12}, "threshold_shift_V": -2.275, "largest_force_left_eV_per_angstrom": 0.285, "dopants": {"Ba": {"effective_coordination_number": 5.28, "oxygen_bond_angstrom": 2.698, "share_of_its_oxygens_on_Si": 0.62, "share_of_its_oxygens_on_Hf": 0.38}, "Bi": {"effective_coordination_number": 3.94, "oxygen_bond_angstrom": 2.183, "share_of_its_oxygens_on_Si": 0.12, "share_of_its_oxygens_on_Hf": 0.88}}, "Si_O_Si_bridges": 45, "oxygens_on_one_Si": 6, "O_O_bonds": 0}, "structure_from_the_learned_potentials": {"cell_angstrom": [10.5, 10.5, 30.0], "elements": "O O Si O O Si O O O O Si Si O Si O O Si Si Si O Si O O O Si Si O O O O Si Si O O O O Si O O O O O Si O Si Si O Si O O O O Si O O O O O O O O Si O Si Si Si O O Si O O O O O Hf O O O O O O Hf Hf Hf Hf O Hf Hf O O O O O O O Hf O Hf O O O O O O Hf O Hf Hf O O Hf O Hf O O O O O Hf Hf Hf O O Hf O O O Hf O O O Hf Hf O O Hf O O O O Hf Hf O O O O O Bi O Ba O O O Bi O Ba Ba Bi Ba O O Bi", "tags": "100111001101111001110010100101000110100000010100001100010110011111110101211221212111122111112222212112211222112221221111111122221112212212112222111111111111111111", "positions_angstrom": [[2.349, 7.193, 10.238], [4.109, 6.675, 7.532], [1.584, 4.051, 8.055], [9.298, 9.678, 12.269], [6.915, 5.415, 11.36], [2.569, 5.636, 10.605], [2.352, 7.379, 5.778], [8.678, 5.124, 7.672], [3.355, 1.766, 10.217], [8.872, 3.573, 9.784], [1.629, 8.667, 6.499], [7.659, 6.321, 12.516], [0.8, 8.089, 13.04], [1.641, 8.542, 9.691], [7.246, 0.69, 11.862], [1.655, 8.47, 8.125], [7.398, 9.168, 8.588], [6.26, 8.424, 13.931], [8.519, 0.028, 11.122], [3.056, 3.334, 12.277], [3.836, 0.393, 6.357], [2.869, 3.189, 7.587], [4.924, 7.801, 14.625], [0.127, 3.354, 7.891], [1.488, 3.765, 12.408], [7.943, 5.652, 6.308], [7.91, 9.407, 5.488], [0.236, 8.61, 10.459], [6.96, 10.434, 7.668], [5.478, 9.706, 13.11], [5.672, 6.67, 7.951], [6.789, 10.482, 6.047], [5.194, 10.15, 5.807], [2.657, 9.771, 10.046], [7.961, 5.621, 13.914], [5.534, 3.272, 6.713], [10.13, 8.282, 11.978], [0.074, 8.82, 6.011], [6.182, 8.06, 8.647], [6.534, 6.389, 6.62], [7.602, 4.289, 5.436], [2.514, 9.981, 6.105], [3.943, 3.288, 6.357], [5.108, 10.358, 10.448], [9.007, 8.393, 6.214], [5.705, 0.293, 11.936], [3.984, 0.674, 7.962], [2.973, 6.073, 6.526], [8.116, 2.613, 7.338], [3.692, 1.853, 5.603], [8.782, 2.943, 12.437], [2.048, 4.552, 9.56], [9.042, 3.619, 8.186], [3.614, 4.779, 5.703], [7.008, 1.477, 5.403], [6.558, 7.531, 12.594], [8.846, 6.849, 5.661], [1.721, 5.395, 11.99], [0.61, 3.055, 11.238], [8.65, 8.45, 7.812], [5.913, 5.393, 8.92], [3.793, 0.365, 9.561], [4.187, 5.723, 10.932], [9.499, 2.759, 11.057], [4.126, 2.582, 11.38], [5.635, 5.024, 10.482], [9.092, 7.006, 11.963], [5.286, 3.455, 10.671], [7.038, 2.917, 6.172], [7.902, 9.518, 10.045], [1.665, 5.462, 7.277], [4.824, 1.552, 12.418], [0.465, 6.024, 24.591], [3.977, 4.305, 19.029], [2.536, 4.336, 20.425], [8.105, 7.765, 22.582], [5.385, 0.77, 22.777], [1.425, 6.068, 20.674], [8.15, 2.514, 24.537], [3.995, 9.489, 20.895], [0.46, 2.524, 24.596], [5.267, 9.53, 19.272], [2.542, 7.761, 20.464], [10.456, 6.071, 19.066], [5.286, 6.001, 19.257], [0.458, 9.527, 24.598], [6.857, 4.265, 24.164], [7.821, 7.778, 20.531], [9.274, 9.507, 20.958], [3.986, 2.523, 20.928], [5.043, 9.456, 17.095], [5.273, 2.495, 17.111], [8.105, 4.263, 22.579], [8.15, 9.51, 24.543], [5.384, 4.27, 22.774], [1.607, 7.775, 24.168], [0.135, 0.772, 22.78], [2.601, 0.779, 20.42], [2.855, 7.781, 22.581], [6.712, 9.583, 20.752], [6.868, 0.841, 15.557], [8.105, 0.762, 22.584], [5.384, 7.773, 22.776], [9.229, 2.545, 20.855], [5.165, 2.611, 19.187], [0.133, 7.775, 22.781], [4.269, 2.52, 23.063], [6.856, 7.765, 24.167], [5.336, 6.196, 17.133], [1.252, 4.53, 18.73], [1.605, 0.775, 24.171], [8.154, 6.009, 24.537], [9.52, 2.519, 23.066], [6.455, 7.807, 18.98], [5.708, 2.518, 24.591], [2.901, 9.526, 24.542], [3.926, 7.776, 18.919], [1.521, 2.549, 20.523], [7.884, 4.277, 20.43], [0.072, 9.513, 19.303], [8.094, 0.638, 17.18], [6.467, 4.313, 18.866], [9.022, 2.241, 16.627], [7.866, 0.78, 20.511], [2.856, 4.273, 22.578], [2.906, 6.025, 24.532], [2.903, 2.528, 24.54], [9.522, 6.019, 23.065], [9.264, 6.055, 20.875], [7.553, 8.662, 14.786], [3.981, 6.081, 20.907], [9.518, 9.522, 23.069], [6.854, 0.765, 24.169], [9.284, 9.572, 16.826], [5.712, 6.018, 24.588], [4.273, 6.022, 23.06], [9.826, 6.354, 16.897], [0.134, 4.27, 22.78], [9.076, 4.484, 18.839], [1.462, 9.507, 20.795], [1.61, 4.272, 24.166], [4.268, 9.522, 23.067], [5.707, 9.518, 24.595], [2.856, 0.779, 22.585], [6.654, 0.602, 18.67], [0.896, 3.594, 13.857], [6.708, 2.47, 20.544], [4.864, 0.844, 15.958], [4.084, 0.792, 19.017], [3.334, 8.085, 12.628], [1.166, 7.829, 18.848], [9.464, 1.173, 10.533], [9.108, 7.872, 18.974], [3.965, 7.63, 16.642], [6.726, 6.003, 20.731], [7.208, 4.268, 16.407], [9.572, 1.472, 14.191], [8.196, 7.755, 16.889], [10.451, 5.913, 14.482], [9.168, 0.608, 18.985], [1.31, 0.541, 18.801], [0.041, 2.618, 18.893]]}, "structure_after_r2SCAN": {"cell_angstrom": [10.5, 10.5, 30.0], "elements": "O O Si O O Si O O O O Si Si O Si O O Si Si Si O Si O O O Si Si O O O O Si Si O O O O Si O O O O O Si O Si Si O Si O O O O Si O O O O O O O O Si O Si Si Si O O Si O O O O O Hf O O O O O O Hf Hf Hf Hf O Hf Hf O O O O O O O Hf O Hf O O O O O O Hf O Hf Hf O O Hf O Hf O O O O O Hf Hf Hf O O Hf O O O Hf O O O Hf Hf O O Hf O O O O Hf Hf O O O O O Bi O Ba O O O Bi O Ba Ba Bi Ba O O Bi", "tags": "100111001101111001110010100101000110100000010100001100010110011111110101211221212111122111112222212112211222112221221111111122221112212212112222111111111111111111", "positions_angstrom": [[2.442, 7.265, 10.176], [4.109, 6.675, 7.532], [1.584, 4.051, 8.055], [9.297, 9.725, 12.271], [6.816, 5.516, 11.424], [2.57, 5.7, 10.545], [2.352, 7.379, 5.778], [8.678, 5.124, 7.672], [3.262, 1.851, 10.185], [8.849, 3.597, 9.776], [1.629, 8.667, 6.499], [7.485, 6.449, 12.607], [0.616, 7.999, 13.181], [1.63, 8.573, 9.706], [7.152, 0.6, 11.922], [1.655, 8.47, 8.125], [7.398, 9.168, 8.588], [6.008, 8.692, 13.95], [8.477, 0.053, 11.145], [2.956, 3.419, 12.27], [3.836, 0.393, 6.357], [2.869, 3.189, 7.587], [4.768, 8.156, 14.847], [0.127, 3.354, 7.891], [1.413, 3.979, 12.477], [7.943, 5.652, 6.308], [7.91, 9.407, 5.488], [0.253, 8.529, 10.539], [6.96, 10.434, 7.668], [5.145, 9.745, 12.955], [5.672, 6.67, 7.951], [6.789, 10.482, 6.047], [5.194, 10.15, 5.807], [2.56, 9.873, 10.025], [7.778, 5.789, 14.02], [5.534, 3.272, 6.713], [10.04, 8.271, 12.041], [0.074, 8.82, 6.011], [6.182, 8.06, 8.647], [6.534, 6.389, 6.62], [7.602, 4.289, 5.436], [2.514, 9.981, 6.105], [3.943, 3.288, 6.357], [5.07, 10.476, 10.344], [9.007, 8.393, 6.214], [5.564, 0.345, 11.865], [3.984, 0.674, 7.962], [2.973, 6.073, 6.526], [8.116, 2.613, 7.338], [3.692, 1.853, 5.603], [8.566, 3.01, 12.434], [2.046, 4.566, 9.549], [9.042, 3.619, 8.186], [3.614, 4.779, 5.703], [7.008, 1.477, 5.403], [6.313, 7.585, 12.772], [8.846, 6.849, 5.661], [1.708, 5.544, 11.913], [0.481, 3.218, 11.379], [8.65, 8.45, 7.812], [5.913, 5.393, 8.92], [3.709, 0.44, 9.551], [4.169, 5.76, 10.92], [9.405, 2.828, 11.126], [4.022, 2.67, 11.359], [5.605, 5.062, 10.492], [8.876, 7.124, 11.981], [5.219, 3.505, 10.653], [7.038, 2.917, 6.172], [7.907, 9.552, 10.031], [1.665, 5.462, 7.277], [4.774, 1.65, 12.36], [-0.143, 7.038, 24.756], [3.375, 5.26, 19.186], [1.947, 5.332, 20.59], [7.497, 8.779, 22.747], [4.776, 1.783, 22.942], [0.818, 7.068, 20.84], [7.541, 3.527, 24.702], [3.38, 10.482, 21.04], [-0.149, 3.538, 24.761], [4.656, 10.513, 19.446], [1.936, 8.761, 20.631], [9.87, 7.074, 19.253], [4.683, 6.964, 19.452], [-0.15, 10.54, 24.762], [6.249, 5.278, 24.329], [7.213, 8.777, 20.689], [8.655, 10.512, 21.122], [3.377, 3.5, 21.076], [4.46, 10.404, 17.246], [4.815, 3.38, 17.239], [7.497, 5.276, 22.744], [7.541, 10.524, 24.708], [4.776, 5.283, 22.939], [0.999, 8.789, 24.333], [-0.474, 1.786, 22.945], [2.002, 1.781, 20.588], [2.247, 8.794, 22.746], [6.096, 10.574, 20.917], [6.2, 1.474, 15.679], [7.497, 1.775, 22.749], [4.776, 8.786, 22.941], [8.627, 3.544, 20.998], [4.59, 3.57, 19.36], [-0.476, 8.788, 22.946], [3.661, 3.534, 23.228], [6.247, 8.779, 24.332], [4.703, 7.086, 17.361], [0.655, 5.532, 18.886], [0.997, 1.788, 24.336], [7.546, 7.023, 24.702], [8.912, 3.533, 23.231], [5.828, 8.791, 19.156], [5.1, 3.532, 24.756], [2.292, 10.54, 24.707], [3.293, 8.751, 19.029], [0.9, 3.557, 20.677], [7.281, 5.274, 20.6], [-0.527, 10.517, 19.513], [7.392, 1.654, 17.373], [5.863, 5.274, 19.055], [8.252, 3.195, 16.676], [7.252, 1.771, 20.691], [2.248, 5.286, 22.743], [2.297, 7.038, 24.697], [2.295, 3.541, 24.705], [8.914, 7.032, 23.23], [8.664, 7.086, 21.025], [7.319, 9.236, 14.64], [3.365, 7.086, 21.06], [8.91, 10.535, 23.234], [6.246, 1.778, 24.334], [8.583, 10.622, 16.833], [5.104, 7.032, 24.753], [3.664, 7.035, 23.225], [9.313, 7.344, 17.031], [-0.474, 5.283, 22.945], [8.475, 5.5, 18.994], [0.851, 10.51, 20.987], [1.002, 5.286, 24.331], [3.66, 10.536, 23.232], [5.099, 10.531, 24.76], [2.247, 1.792, 22.75], [5.993, 1.634, 18.898], [0.928, 4.03, 13.963], [6.099, 3.466, 20.749], [4.228, 1.757, 16.126], [3.444, 1.775, 19.139], [3.136, 7.833, 12.87], [0.56, 8.844, 19.021], [9.381, 1.241, 10.588], [8.501, 8.898, 19.092], [3.455, 8.562, 16.79], [6.132, 6.997, 20.903], [6.631, 5.254, 16.567], [8.445, 1.369, 14.298], [7.705, 8.7, 17.001], [10.139, 6.0, 14.912], [8.529, 1.574, 19.113], [0.684, 1.543, 18.986], [-0.557, 3.605, 19.061]]}, "run_times": ["melt and quench of 2 cells with the learned potential PET-MAD, 64 runs (162 atoms): 2,281 to 5,493 s each on 4 vCPUs (AMD EPYC, Intel Xeon).", "r²SCAN relaxation, 128 runs (162 atoms): 98 to 1,058 s each on 16 vCPUs (AMD EPYC, Intel Xeon).", "HSE06 single point, 4 runs (162 atoms): 398 to 1,083 s each on 16 vCPUs (AMD EPYC, Intel Xeon)."]}